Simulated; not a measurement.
{"series": "Permittivity and gap: perovskite BaMO₃ with 1 In for M and 1 Ta for M in 8 formula units, in the lowest arrangement found, stress-free", "what_changes": "M", "about": "These values are gathered from the members' own records, and the series may have further members that aren't given here. A pair of members is compared in the methods that have both. The methods disagree on it if two put it in opposite orders, each by more than any stated margin, and it's otherwise too close to tell if one is within that margin. Signs are counted likewise. A percentage is null where the mean size is within the margin. Agreement between methods doesn't show that they're right.", "quantities": [{"quantity": "1000 over the mean static permittivity", "methods_and_checks": [{"for": ["Ti"], "about": "DFT in VASP at 0 K, in small ordered cells, from structures that the learned potential PET-MAD proposed. Each functional has its own relaxations. A ferroelectric cell's permittivity is that of one frozen domain. So a dopant or strain that makes it more polar can lower it here, and yet raise it at room temperature, by bringing the Curie point nearer. No such permittivity has a check against measurements. Of the checks against measurements that bear on such cells, r²SCAN+rVV10 passed 2 and missed 3, as the members' records say. It missed the check of changes with doping and alloying. A doped cell is one arrangement in one shape of cell, either of which can decide the sign of a change."}, {"for": ["Zr"], "about": "DFT in VASP at 0 K, in small ordered cells, from structures that the learned potential PET-MAD proposed. Each functional has its own relaxations. A ferroelectric cell's permittivity is that of one frozen domain. So a dopant or strain that makes it more polar can lower it here, and yet raise it at room temperature, by bringing the Curie point nearer. No such permittivity has a check against measurements. Of the checks against measurements that bear on such cells, r²SCAN+rVV10 passed 2 and missed 1, as the members' records say. It missed the check of changes with doping and alloying. A doped cell is one arrangement in one shape of cell, either of which can decide the sign of a change."}], "members": [{"member": "Ti", "note": "As the cell repeats, its added Ta and In atoms form endless rows of sites under 4 Å apart. By formal charges, its ions' shifts give a polarisation in µC/cm² of 19.6 in r²SCAN+rVV10, 19.9 in PBEsol and 16.9 in the LDA. Its own record lists a doubt.", "r²SCAN+rVV10": 20.2, "PBEsol": 18.7, "LDA": 16.3}, {"member": "Zr", "note": "As the cell repeats, its added Ta and In atoms form endless rows of sites under 4 Å apart. Its own record lists a doubt.", "r²SCAN+rVV10": 20.0, "PBEsol": 17.5, "LDA": 20.6}], "agreement": {"margin": 0.4, "all methods": {"on_each_member's_sign": {"agree": 2, "disagree": 0}, "on_each_pair's_order": {"agree": 0, "disagree": 1}}, "PBEsol against r²SCAN+rVV10": {"on_each_member's_sign": {"agree": 2, "disagree": 0}, "on_each_pair's_order": {"agree": 0, "disagree": 0, "too_close_to_tell": 1}, "mean_difference": -2.0, "mean_absolute_difference_as_percent_of_the_mean_size": 10.0, "mean_absolute_difference_in_changes_between_members_as_percent_of_their_mean_size": null}, "LDA against r²SCAN+rVV10": {"on_each_member's_sign": {"agree": 2, "disagree": 0}, "on_each_pair's_order": {"agree": 0, "disagree": 0, "too_close_to_tell": 1}, "mean_difference": -1.65, "mean_absolute_difference_as_percent_of_the_mean_size": 11.2, "mean_absolute_difference_in_changes_between_members_as_percent_of_their_mean_size": null}}}, {"quantity": "the permittivity between fields of ±1 MV/cm along the most polarisable axis", "methods_and_checks": [{"for": ["Ti"], "about": "DFT in VASP at 0 K, in small ordered cells, from structures that the learned potential PET-MAD proposed. Each functional has its own relaxations. Of the checks against measurements that bear on such cells, r²SCAN+rVV10 passed none and missed 1, as the members' records say. A doped cell is one arrangement in one shape of cell, either of which can decide the sign of a change."}, {"for": ["Zr"], "about": "DFT in VASP at 0 K, in small ordered cells, from structures that the learned potential PET-MAD proposed. Each functional has its own relaxations. For such cells it has no check against measurements. A doped cell is one arrangement in one shape of cell, either of which can decide the sign of a change."}], "members": [{"member": "Ti", "note": "As the cell repeats, its added Ta and In atoms form endless rows of sites under 4 Å apart. The field switches it in every functional. Its own record lists a doubt.", "r²SCAN+rVV10": 120.0, "PBEsol": 125.0, "LDA": 176.0}, {"member": "Zr", "note": "As the cell repeats, its added Ta and In atoms form endless rows of sites under 4 Å apart. Its own record lists a doubt.", "r²SCAN+rVV10": 52.5, "PBEsol": 61.2, "LDA": 51.2}], "agreement": {"margin": 3.6, "all methods": {"on_each_member's_sign": {"agree": 2, "disagree": 0}, "on_each_pair's_order": {"agree": 1, "disagree": 0}}, "PBEsol against r²SCAN+rVV10": {"on_each_member's_sign": {"agree": 2, "disagree": 0}, "on_each_pair's_order": {"agree": 1, "disagree": 0}, "mean_difference": 6.85, "mean_absolute_difference_as_percent_of_the_mean_size": 7.9, "mean_absolute_difference_in_changes_between_members_as_percent_of_their_mean_size": 5.5}, "LDA against r²SCAN+rVV10": {"on_each_member's_sign": {"agree": 2, "disagree": 0}, "on_each_pair's_order": {"agree": 1, "disagree": 0}, "mean_difference": 27.4, "mean_absolute_difference_as_percent_of_the_mean_size": 33.2, "mean_absolute_difference_in_changes_between_members_as_percent_of_their_mean_size": 84.9}}}, {"quantity": "the gap, in eV", "methods_and_checks": ["DFT in VASP at 0 K, in small ordered cells, from structures that the learned potential PET-MAD proposed. Each functional has its own relaxations, but for the hybrids and any G₀W₀, which are on the r²SCAN+rVV10 structures. Of the checks against measurements that bear on such cells, HSE06 passed 1 and missed none, as the members' records say. A doped cell is one arrangement in one shape of cell, either of which can decide the sign of a change."], "members": [{"member": "Ti", "note": "As the cell repeats, its added Ta and In atoms form endless rows of sites under 4 Å apart. Its own record lists a doubt.", "r²SCAN+rVV10": 2.51, "PBEsol": 2.12, "LDA": 2.0, "HSE06": 3.64, "dielectric-dependent hybrid": 3.76}, {"member": "Zr", "note": "As the cell repeats, its added Ta and In atoms form endless rows of sites under 4 Å apart. Its own record lists a doubt.", "r²SCAN+rVV10": 3.27, "PBEsol": 2.78, "LDA": 2.71, "HSE06": 4.28, "dielectric-dependent hybrid": 4.62}], "agreement": {"margin": 0.02, "all methods": {"on_each_member's_sign": {"agree": 2, "disagree": 0}, "on_each_pair's_order": {"agree": 1, "disagree": 0}}, "PBEsol against r²SCAN+rVV10": {"on_each_member's_sign": {"agree": 2, "disagree": 0}, "on_each_pair's_order": {"agree": 1, "disagree": 0}, "mean_difference": -0.44, "mean_absolute_difference_as_percent_of_the_mean_size": 15.2, "mean_absolute_difference_in_changes_between_members_as_percent_of_their_mean_size": 13.2}, "LDA against r²SCAN+rVV10": {"on_each_member's_sign": {"agree": 2, "disagree": 0}, "on_each_pair's_order": {"agree": 1, "disagree": 0}, "mean_difference": -0.535, "mean_absolute_difference_as_percent_of_the_mean_size": 18.5, "mean_absolute_difference_in_changes_between_members_as_percent_of_their_mean_size": 6.6}, "HSE06 against r²SCAN+rVV10": {"on_each_member's_sign": {"agree": 2, "disagree": 0}, "on_each_pair's_order": {"agree": 1, "disagree": 0}, "mean_difference": 1.07, "mean_absolute_difference_as_percent_of_the_mean_size": 37.0, "mean_absolute_difference_in_changes_between_members_as_percent_of_their_mean_size": 15.8}, "dielectric-dependent hybrid against r²SCAN+rVV10": {"on_each_member's_sign": {"agree": 2, "disagree": 0}, "on_each_pair's_order": {"agree": 1, "disagree": 0}, "mean_difference": 1.3, "mean_absolute_difference_as_percent_of_the_mean_size": 45.0, "mean_absolute_difference_in_changes_between_members_as_percent_of_their_mean_size": 13.2}}}]}